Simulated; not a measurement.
{"reaction": "Ru(EtCp)Et(CO)2 → Ru(EtCp)Et(CO) + CO", "what": "Loss of CO from dicarbonyl(ethyl)(ethylcyclopentadienyl)ruthenium as a neutral molecule, in the gas", "ligands": {"EtCp": "ethylcyclopentadienyl", "Et": "ethyl", "CO": "carbonyl"}, "about": "Each species is calculated as one uncharged molecule in vacuum, in its lowest form found, whatever its form in a real solid, liquid or vapour. Molecules are chosen to fill series, and some have never been made.", "method": {"program": "The DFT code, in Gaussian basis sets, with all electrons and scalar relativity (X2C).", "structures": "Shapes, conformers and spins were searched with the learned potential OrbMol-v2. The lowest few of each spin were then relaxed in PBE0-D3(BJ), which also gave the harmonic vibrations. That used x2c-TZVPPall on C and H, and the energies' basis on other atoms.", "energies": "Single points on those structures, each with a search for lower electronic states, in x2c-TZVPPall (quadruple zeta from K on) with added diffuse functions, and with no counterpoise correction. Open shells are unrestricted, and so is a singlet where that lowers it. Each species has the spin that is lowest in ωB97M-V, which is the main method. ωB97M(2) is a double hybrid. Its second-order term can fail badly for a partly filled d shell, above all in the first row.", "CCSD(T)": "On restricted Hartree–Fock orbitals, in x2c-TZVPPall, plus MP2's change on going to x2c-QZVPPall with added diffuse functions. Hf to Hg instead have cc-pwCVTZ-PP and cc-pwCVQZ-PP, with core potentials. The valence is correlated, with any shells just under it, and the rest is frozen. It isn't extrapolated to a complete basis.", "thermal_terms": "An ideal gas at 1 bar, of rigid rotors with PBE0-D3(BJ)'s unscaled harmonic vibrations. The entropy of modes under about 100 cm⁻¹ is damped by Grimme's formula. Only one conformer counts, so entropies and free energies of floppy molecules are rough. All the methods share these terms, and the spin–orbit shift.", "charges_and_bond_orders": "Intrinsic charges and spin populations come from the DFT code's own form of intrinsic atomic orbitals, and bond orders are Wiberg–Mayer indices in similar orbitals.", "spin_orbit_coupling": "Its shift is that of self-consistent two-component PBE0, in a triple-zeta basis with spin–orbit core potentials on heavy atoms. A light degenerate radical has its first-order lowering instead, and a free F, Cl or Br atom has its hydride's shift plus that lowering (an atom's from the DFT code's built-in PBE atom)."}, "check_against_measurements": "On 25 measured binding enthalpies of neutral ligands (mostly CO on transition metals, and amines and ethers on group 13), ωB97M-V is off by a mean of 13 kJ/mol (12%), and misses the marks that were set beforehand. Its changes between like molecules are 52% off, and 23 of the 27 clear ones have the right sign. The other methods' mean errors are PBE0-D3(BJ) 14% (a miss), r²SCAN-D4 17% (a miss), ωB97M(2) 27% (a miss), CCSD(T) 9.9% on 18. CCSD(T)'s leaves out 2 cases with a free Cu atom or opposed spins, withheld by a rule made after this check showed that such values can be far off.", "check_of_the_search": "Of 139 random reactions that were searched again, with 2.5 times the effort and other random starts, 0 of 263 species and 2 of 32 saddles came out over 4 kJ/mol lower. The largest fall in a barrier was 41 kJ/mol (13%). The reaction enthalpies moved by a mean of 0.1 kJ/mol (0.04%). That leaves out 1 whose repeat hadn't ended.", "products_less_reactants": {"enthalpy_at_298_K_kJ_per_mol": {"ωB97M-V": 132.1, "PBE0-D3(BJ)": 159.1, "r²SCAN-D4": 172.5, "ωB97M(2)": 142.9, "CCSD(T)": 139.2}, "agreement": "The 5 values agree on its sign. They span 40 kJ/mol, or 31% of ωB97M-V's.", "its_parts_kJ_per_mol": {"ωB97M-V electronic energy": 145.0, "spin–orbit shift": -0.1, "PBE0-D3(BJ) zero-point energy": -14.4, "heating to 298 K": 1.6}, "PBE0-D3(BJ)_entropy_at_298_K_J_per_mol_K": 149, "ωB97M-V_Gibbs_energy_at_1_bar_kJ_per_mol": {"298 K": 88, "500 K": 56, "700 K": 24}, "D3(BJ)_dispersion's_part_of_PBE0's_value_kJ_per_mol": 11.2}, "the_broken_bond_in_PBE0-D3(BJ)": {"ligand": "CO", "distances_Å": {"Ru–C": 1.852}, "bond_order": 1.09, "relaxed_force_constant_N_per_m": 350, "ligand's_intrinsic_charge_e": -0.07, "ligand's_Bader_charge_e": -0.19, "electronic_energy_to_part_the_unrelaxed_fragments_kJ_per_mol": 271, "their_relaxation_afterwards_kJ_per_mol": {"the rest": -96, "the ligand": -3}}, "ceilings_on_the_rate": {"method": "A rough ceiling, as no path was searched: the equilibrium constant, times the rate at which the two products would rejoin if every collision of hard spheres 5 Å across did so, and at most kT/h. A barrier to rejoining, a change of spin or the need to line up makes the real rate lower, perhaps by powers of ten. It's the forward rate alone, in the high-pressure limit, so a small molecule at a reactor's pressure can be far slower, and a surface far faster. The rates aren't checked against measurements, and an error of 10 kJ/mol changes one 8-fold at 300 °C. The methods share their entropies, whose error can be tenfold too, and isn't in the spread.", "200 °C": {"log10_of_the_rate_per_s": {"ωB97M-V": 3.2, "PBE0-D3(BJ)": 0.3, "r²SCAN-D4": -1.2, "ωB97M(2)": 2.0, "CCSD(T)": 2.5}, "spread_across_methods_in_powers_of_ten": 4.5, "in_ωB97M-V": {"set_by": "the products' parting", "ΔH_kJ_per_mol": 131, "log10_of_the_prefactor_of_exp(−ΔH/RT)_per_s": 17.7}}, "300 °C": {"log10_of_the_rate_per_s": {"ωB97M-V": 5.8, "PBE0-D3(BJ)": 3.3, "r²SCAN-D4": 2.1, "ωB97M(2)": 4.8, "CCSD(T)": 5.2}, "spread_across_methods_in_powers_of_ten": 3.7, "in_ωB97M-V": {"set_by": "the products' parting", "ΔH_kJ_per_mol": 130, "log10_of_the_prefactor_of_exp(−ΔH/RT)_per_s": 17.7}}, "400 °C": {"log10_of_the_rate_per_s": {"ωB97M-V": 7.6, "PBE0-D3(BJ)": 5.5, "r²SCAN-D4": 4.5, "ωB97M(2)": 6.8, "CCSD(T)": 7.0}, "spread_across_methods_in_powers_of_ten": 3.1, "in_ωB97M-V": {"set_by": "the products' parting", "ΔH_kJ_per_mol": 130, "log10_of_the_prefactor_of_exp(−ΔH/RT)_per_s": 17.7}}}, "species": [{"species": "Ru(EtCp)Et(CO)2", "name": "dicarbonyl(ethyl)(ethylcyclopentadienyl)ruthenium", "formula": "C11H14O2Ru", "spin": "singlet", "spins_tried": ["singlet", "triplet", "quintet"], "starts_relaxed": {"by the learned potential": 50, "by DFT, until clearly higher": 9}, "in_PBE0-D3(BJ)": {"bonds_to_the_centre": [{"ligand": "EtCp", "count": 1, "binds": "by 5 of its 5 possible donor atoms", "distances_Å": {"Ru–C": [2.251, 2.261, 2.264, 2.275, 2.285]}, "sum_of_those_bonds'_orders": 1.09, "ligand's_intrinsic_charge_e": -0.28}, {"ligand": "Et", "count": 1, "distances_Å": {"Ru–C": 2.148}, "bond_order": 0.69, "relaxed_force_constant_N_per_m": 185, "ligand's_intrinsic_charge_e": -0.21}, {"ligand": "CO", "count": 2, "distances_Å": {"Ru–C": 1.852}, "bond_order": 1.09, "relaxed_force_constant_N_per_m": 350, "ligand's_intrinsic_charge_e": -0.07}], "angles_degrees": {"C–Ru–C": [86, 87, 90], "C–Ru–EtCp": [120, 129, 131]}, "centre's_charge_e": {"intrinsic": 0.64, "Bader": 0.77}, "dipole_moment_D": 3.51, "highest_filled_level_eV": -6.47, "orbital_gap_eV": 5.83, "zero_point_energy_kJ_per_mol": 589.0, "entropy_at_298_K_J_per_mol_K": 516, "strongest_harmonic_infrared_bands_[cm⁻¹,km/mol]": [[550, 49], [600, 51], [2058, 934], [2112, 791], [3018, 53]], "atoms_Å": "Ru 0.000 0.000 0.000; C 1.555 0.717 1.482; C 0.711 -0.193 2.163; C 1.106 -1.455 2.861; C 2.235 -2.221 2.194; C -0.605 0.378 2.160; C -0.556 1.614 1.483; C 0.786 1.830 1.050; H 2.607 0.575 1.293; H 0.225 -2.095 2.948; H 1.394 -1.198 3.887; H 1.956 -2.520 1.183; H 3.144 -1.620 2.126; H 2.478 -3.120 2.761; H -1.479 -0.068 2.609; H -1.389 2.278 1.314; H 1.155 2.694 0.521; C 2.294 0.793 -1.910; C 1.594 -0.439 -1.370; H 1.614 1.432 -2.477; H 2.726 1.406 -1.116; H 3.114 0.515 -2.583; H 2.299 -1.066 -0.818; H 1.227 -1.044 -2.201; C -0.945 0.583 -1.482; O -1.527 0.952 -2.396; C -0.587 -1.730 -0.300; O -0.943 -2.807 -0.458"}}, {"species": "Ru(EtCp)Et(CO)", "name": "carbonyl(ethyl)(ethylcyclopentadienyl)ruthenium", "formula": "C10H14ORu", "spin": "singlet", "spins_tried": ["singlet", "triplet", "quintet"], "starts_relaxed": {"by the learned potential": 70, "by DFT, until clearly higher": 9}, "in_PBE0-D3(BJ)": {"bonds_to_the_centre": [{"ligand": "EtCp", "count": 1, "binds": "by 5 of its 5 possible donor atoms", "distances_Å": {"Ru–C": [2.193, 2.218, 2.235, 2.239, 2.245]}, "sum_of_those_bonds'_orders": 1.35, "ligand's_intrinsic_charge_e": -0.28}, {"ligand": "Et", "count": 1, "distances_Å": {"Ru–C": 2.095}, "bond_order": 0.65, "relaxed_force_constant_N_per_m": 203, "ligand's_intrinsic_charge_e": -0.13}, {"ligand": "CO", "count": 1, "distances_Å": {"Ru–C": 1.842}, "bond_order": 1.19, "relaxed_force_constant_N_per_m": 345, "ligand's_intrinsic_charge_e": -0.15}], "angles_degrees": {"C–Ru–C": [91], "C–Ru–EtCp": [128, 130]}, "centre's_charge_e": {"intrinsic": 0.57, "Bader": 0.66}, "dipole_moment_D": 2.5, "highest_filled_level_eV": -5.96, "orbital_gap_eV": 5.47, "zero_point_energy_kJ_per_mol": 561.2, "entropy_at_298_K_J_per_mol_K": 468, "strongest_harmonic_infrared_bands_[cm⁻¹,km/mol]": [[581, 27], [826, 36], [2042, 878], [3033, 25], [3126, 50]], "atoms_Å": "Ru 0.000 0.000 0.000; C 0.404 2.198 -0.038; C 0.059 1.810 1.280; C 0.873 1.985 2.522; C 2.374 1.971 2.302; C -1.279 1.285 1.235; C -1.752 1.391 -0.099; C -0.716 1.933 -0.890; H 1.337 2.644 -0.342; H 0.579 2.933 2.985; H 0.594 1.204 3.234; H 2.904 2.083 3.249; H 2.691 2.787 1.649; H 2.689 1.032 1.842; H -1.840 0.928 2.084; H -2.720 1.070 -0.451; H -0.763 2.125 -1.951; C 0.398 -1.357 -1.752; C -0.859 -1.604 -1.038; H 1.153 -0.531 -1.183; H 1.115 -2.177 -1.748; H 0.312 -0.919 -2.744; H -0.953 -2.556 -0.530; H -1.769 -1.322 -1.560; C 0.754 -1.152 1.224; O 1.211 -1.819 2.044"}}, {"species": "CO", "name": "carbon monoxide", "formula": "CO", "smiles": "[C-]#[O+]", "spin": "singlet"}], "run_times": ["search over shapes, conformers and spins, with the learned potential OrbMol-v2, 3 runs (2 to 28 atoms): 11 to 501 s each on 4 vCPUs (AMD EPYC, Intel Xeon).", "PBE0-D3(BJ) relaxations and vibrations, in the DFT code, 2 runs (26 to 28 atoms): 854 to 979 s each on 16 vCPUs (AMD EPYC).", "single points in four functionals, with PBE0's charges and bond orders, in the DFT code, 2 runs (26 to 28 atoms): 206 to 288 s each on 16 vCPUs (AMD EPYC).", "PBE0-D3(BJ) relaxations and vibrations, in the DFT code (2 atoms): 6 s on 4 vCPUs (AMD EPYC).", "single points in four functionals, with PBE0's charges and bond orders, in the DFT code (2 atoms): 9 s on 4 vCPUs (AMD EPYC).", "PBE0 single points without and with spin–orbit coupling, in the DFT code, 2 runs (26 to 28 atoms): 25 to 41 s each on 8 vCPUs (AMD EPYC).", "CCSD(T) in a triple-zeta basis, and MP2 in a quadruple-zeta one, in the DFT code (28 atoms): 83 s on one H200.", "CCSD(T) in a triple-zeta basis, and MP2 in a quadruple-zeta one, in the DFT code (26 atoms): 56 s on one H100.", "PBE0 single points without and with spin–orbit coupling, in the DFT code (2 atoms): 3 s on 4 vCPUs (AMD EPYC).", "CCSD(T) in a triple-zeta basis, and MP2 in a quadruple-zeta one, in the DFT code (2 atoms): 3 s on 4 vCPUs (AMD EPYC).", "PBE0-D3(BJ) single points of the two unrelaxed fragments, in the DFT code (26 atoms): 103 s on 8 vCPUs (AMD EPYC)."]}